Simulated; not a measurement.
{"formula": "PbAl2O4", "space_group": "Ama2", "property": "electric field gradients and quadrupole couplings", "method": {"name": "r²SCAN", "program": "dft", "known_error": "In our tests on 74 crystals, 83 quadrupole couplings of various elements lay typically 10% from the measured ones, and within 25% four times in five, though small ones can be far off."}, "notes": ["The gradients are for atoms at rest. Vzz is the tensor's principal value of largest size. A coupling is the size of eQVzz/h, for the isotope's tabulated quadrupole moment Q (Stone, IAEA, INDC(NDS)-0833, 2021). A site's number counts its element's sites in the structure's order.", "Spin–orbit coupling is left out, which can move the gradients at and beside Pb. In our tests it moved some heavy elements' by next to nothing, and Bi's in Bi₂Se₃ by over half.", "We haven't compared a gradient at Pb with measurement, so the known error doesn't cover it.", "The remaining notes are on the crystal's structure and ground state.", "The gap in r²SCAN is typically 20 to 30% too narrow, by our tests.", "With spin–orbit coupling a gap in r²SCAN is usually too narrow, so it needn't be nearer the real one than the gap without."], "values": {"sites": {"Pb": {"Vzz_1e21_V_per_m2": -30.1, "asymmetry": 0.03}, "Al": {"Vzz_1e21_V_per_m2": 0.94, "asymmetry": 0.58, "Vzz_axis": "towards a neighbouring O", "isotope": "27Al", "quadrupole_coupling_size_MHz": 3.33, "highest_NQR_line_MHz": 0.945}, "O1": {"Vzz_1e21_V_per_m2": 2.34, "asymmetry": 0.69, "isotope": "17O", "quadrupole_coupling_size_MHz": 1.45, "highest_NQR_line_MHz": 0.403}, "O2": {"Vzz_1e21_V_per_m2": -4.15, "asymmetry": 0.23, "isotope": "17O", "quadrupole_coupling_size_MHz": 2.57, "highest_NQR_line_MHz": 0.763}, "O3": {"Vzz_1e21_V_per_m2": -4.05, "asymmetry": 0.13, "isotope": "17O", "quadrupole_coupling_size_MHz": 2.51, "highest_NQR_line_MHz": 0.749}}}, "structure": {"cell": {"a": 8.467, "b": 9.252, "c": 5.084}, "sites": [["Pb", "4b", 0.25, 0.0299, 0], ["Al", "8c", 0.0542, 0.1718, 0.4687], ["O", "4a", 0, 0, 0.3588], ["O", "4b", 0.25, 0.1856, 0.3501], ["O", "8c", 0.0555, 0.1911, 0.8126]], "relaxed_in": "r²SCAN", "starting_structure": "a measured one from the Crystallography Open Database"}, "ground_state": {"method": "r²SCAN", "program": "dft", "energy_above_hull_meV_per_atom": 6, "magnetic_order": "none"}, "notes_on_the_results": {"notes": ["By Löwdin's projections, Al's p orbital along the axis of Vzz holds 0.40 electrons, and the two across it 0.41 each on average. These counts move charge from anions to cations, so they compare only between sites with like neighbours, and to about 0.03 electron. In our tests an imbalance of under 0.2 electron followed the gradient poorly."]}, "run_times": {"this_property": ["r²SCAN single point with electric field gradients (14 atoms, 240 k-points): 19 s on 4 vCPUs (AMD EPYC).", "r²SCAN single point (14 atoms, 240 k-points): 27 s on 4 vCPUs (AMD EPYC).", "Together these used 3.1 vCPU-minutes."]}}